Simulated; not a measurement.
{"formula": "Ag2SeO3", "space_group": "P2_1/c", "property": "Seebeck coefficient against doping and temperature", "of": {"carriers": "holes"}, "method": {"name": "Boltzmann equation at a constant relaxation time, on r²SCAN's bands with spin–orbit coupling", "program": "The DFT code and BoltzTraP2 26.3.1", "known_error": "In our only tests with gaps over 1 eV in r²SCAN, on three oxides and TiCoSb, whose gaps reach 2.2 eV, it fell short of all 14 measured coefficients, typically by a third. Our checks add no k-points between the lines that a note describes, so a value can occasionally be off by several times what they show, above all where many bands cross near an edge, as in a supercell."}, "notes": ["Each mass is that of one parabolic band with as many holes and the same conductivity or Seebeck coefficient.", "The values without an axis are for grains of all orientations side by side. In so low a symmetry the axes are the conductivity's principal ones, which are found anew at each doping and temperature.", "While one sign of carrier conducts, the coefficient depends on how the relaxation time changes with energy, and not on its length. The second set of values has scattering in proportion to the density of states, which in doped crystals missed measurements by more, nearly always falling short, and sometimes had the wrong sign.", "Doping only moves the Fermi level in the static crystal's bands, which is crude at 10²¹ per cm³. Phonon drag and polarons are left out, and whether the crystal can be so doped or so heated isn't calculated.", "The remaining notes are on the crystal's structure and ground state.", "r²SCAN puts Cu's and Ag's filled d levels too high, so such a compound's gap is typically 0.8 to 1.5 eV too narrow, and can close."], "caution": "Some of these results are doubtful; see the notes after them.", "values": {"net_doping_per_cm3": [1e+18, 1e+19, 1e+20, 1e+21], "seebeck_coefficient_microvolt_per_K": {"300 K": [746, 547, 349, 157], "600 K": [811, 612, 414, 218], "900 K": [848, 649, 451, 254]}, "seebeck_coefficient_with_scattering_by_density_of_states_microvolt_per_K": {"300 K": [729, 531, 334, 143], "600 K": [788, 590, 391, 194], "900 K": [823, 624, 426, 228]}, "seebeck_coefficient_by_axis_microvolt_per_K": {"best conducting": {"300 K": [740, 542, 344, 150], "600 K": [810, 611, 413, 218], "900 K": [850, 652, 453, 257]}, "second": {"300 K": [750, 552, 354, 162], "600 K": [800, 601, 403, 202], "900 K": [826, 627, 428, 229]}, "third": {"300 K": [761, 563, 366, 176], "600 K": [829, 631, 433, 235], "900 K": [865, 667, 468, 270]}}, "conductivity_over_relaxation_time_1e18_per_ohm_m_s": {"300 K": [0.0063, 0.063, 0.62, 5.9], "600 K": [0.0054, 0.054, 0.54, 5.2], "900 K": [0.0047, 0.047, 0.46, 4.5]}, "conductivity_over_relaxation_time_by_axis_1e18_per_ohm_m_s": {"best conducting": {"300 K": [0.012, 0.12, 1.2, 11], "600 K": [0.0098, 0.098, 0.98, 9.4], "900 K": [0.0085, 0.085, 0.85, 8.2]}, "second": {"300 K": [0.0042, 0.042, 0.42, 4.1], "600 K": [0.0036, 0.036, 0.36, 3.4], "900 K": [0.0029, 0.029, 0.28, 2.7]}, "third": {"300 K": [0.0028, 0.028, 0.28, 2.8], "600 K": [0.0028, 0.028, 0.28, 2.7], "900 K": [0.0026, 0.026, 0.26, 2.6]}}, "fermi_level_below_the_valence_band_top_eV": {"300 K": [-0.17, -0.11, -0.05, 0.02], "600 K": [-0.38, -0.26, -0.14, -0.01], "900 K": [-0.62, -0.44, -0.26, -0.07]}, "conductivity_mass_in_electron_masses": {"300 K": [4.5, 4.5, 4.5, 4.8], "600 K": [5.2, 5.2, 5.3, 5.4], "900 K": [6.0, 6.0, 6.1, 6.3]}, "seebeck_mass_in_electron_masses": {"300 K": [7.0, 7.0, 7.0, 6.5], "600 K": [5.8, 5.8, 5.8, 5.6], "900 K": [5.2, 5.2, 5.2, 5.0]}, "highest_power_factor_over_relaxation_time_1e10_W_per_m_K2_s": {"300 K": 15, "600 K": 25, "900 K": 29}, "doping_at_that_power_factor_per_cm3": {"300 K": 9e+20, "600 K": 1e+21, "900 K": 1e+21}, "seebeck_coefficient_at_that_power_factor_microvolt_per_K": {"300 K": 169, "600 K": 218, "900 K": 254}, "gap_of_these_bands_eV": 2.19}, "structure": {"cell": {"a": 4.821, "b": 10.358, "c": 6.986, "beta": 89.7}, "sites": [["Ag", "4e", 0.2293, 0.0848, 0.1271], ["Ag", "4e", 0.2217, 0.7492, 0.0965], ["Se", "4e", 0.2515, 0.0924, 0.6578], ["O", "4e", 0.1034, 0.6064, 0.8557], ["O", "4e", 0.2739, 0.5347, 0.313], ["O", "4e", 0.3124, 0.2186, 0.812]], "relaxed_in": "r²SCAN", "starting_structure": "a calculated one from the Materials Project"}, "ground_state": {"method": "r²SCAN", "program": "dft", "energy_above_hull_meV_per_atom": 0, "magnetic_order": "none"}, "notes_on_the_results": {"notes": ["The bands have a gap of 2.19 eV, against a gap of 2.21 eV without spin–orbit coupling.", "Within 0.3 eV of their top, the valence bands have maxima at the zone-boundary point k = (0.5, 0, 0.5) (one valley, shared by 2 bands), at the zone-boundary point k = (0.5, 0.5, 0) (one valley, 0.02 eV lower), at the zone-boundary point k = (0.5, 0.5, 0.5) (one valley, 0.10 eV lower), at the zone-boundary point k = (0.5, 0.5, 0.5) (one valley, 0.13 eV lower) and further off at other points. Here k is in the reciprocal axes of the conventional cell. Valleys with a barrier of under 15 meV between them count as one. Where two bands cross, the interpolation can make the crossing look like a valley.", "The sums count the calculated bands' states within 1.2 eV of the band edges, with BoltzTraP2's limit on the Fermi function's argument (fd._FD_XMAX) set to 60. For the second set, our script finds the mean squared velocity at each energy in bins of 0.005 meV, on up to eight randomly shifted k-meshes.", "BoltzTraP2 interpolated the bands from 378 k-points that symmetry leaves distinct, and misses further points near the edges by about 1 meV. The crystal's lattice planes lie up to 10.4 Å apart, so each k-point near a band edge was put on a line of 12 across the zone, at right angles to those planes. As a check, the sums were repeated with lines of half as many, and with a Fourier series that is smoother from one line to the next, each time with other random shifts. That changes the given tables of Seebeck coefficients and conductivities by 3% or less, with a coefficient's size taken as at least 86 μV/K and at most 500.", "The highest power factor is sought among the dopings of 10¹⁷ to 10²¹ per cm³ that give the coefficient the carriers' own sign, and leave the Fermi level within 0.5 eV of the gap. At 600 and 900 K it is still rising at one of those limits."]}, "run_times": {"this_property": ["r²SCAN+SOC single point with band energies, 2 runs (24 atoms, 36 k-points): 41 s (bands at 42 k-points) and 1.8 min (bands at 134 k-points) on 16 vCPUs (AMD EPYC).", "r²SCAN+SOC single point with band energies, 2 runs (24 atoms, 36 k-points, bands at 124 k-points): 3.0 to 3.5 min each on 16 vCPUs (Intel Xeon).", "BoltzTraP2, band interpolation and Boltzmann transport, 3 runs (24 atoms, 20 bands): from 15 s (195 irreducible k-points) to 20 s (378 irreducible k-points) on 4 vCPUs (AMD EPYC), summing to 52 s.", "BoltzTraP2, band interpolation and search for valleys (24 atoms, 20 bands, 136 irreducible k-points): 2 s on 4 vCPUs (AMD EPYC).", "Together these used 2.4 vCPU-hours."]}}